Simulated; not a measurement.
{"formula": "NiGe", "space_group": "C2/m", "property": "surface energy and work function", "of": {"face": "(3 1 -2)", "termination": "2 Ge, with Ni at 0.13 Å beneath it as cut"}, "method": {"name": "r²SCAN on a slab", "program": "dft", "known_error": "In our r²SCAN tests, work functions were 0.2 eV too low on average and up to 0.7 (37 faces of 16 crystals), and five elements' mean surface energies within 21% of measurement; compounds' are untested."}, "notes": ["The slab has no spin, so any moment that Ni would take up at the face is left out.", "The surface stress is rough: in our test on one face of a metal, it went from 0.8 to 1.9 N/m with the mesh and the thickness.", "The cut breaks 25.4 Ni–Ge (2.37 to 2.49 Å), 9.1 Ni–Ni (2.45 to 2.69 Å) and 1.8 Ge–Ge (2.78 Å) bonds per nm², for the two new faces together.", "The slab is bare and stoichiometric. A learned potential (PET-OMat) chose its cut and starting positions, from which r²SCAN relaxed it. A reconstruction may have been missed, and no other thickness was tried."], "structure": {"cell": {"a": 11.691, "b": 3.776, "c": 4.902, "beta": 101.3}, "sites": [["Ni", "2a", 0, 0, 0], ["Ni", "2c", 0, 0, 0.5], ["Ni", "4i", 0.2048, 0, 0.3291], ["Ge", "4i", 0.1859, 0, 0.825], ["Ge", "4i", 0.4293, 0, 0.71]], "relaxed_in": "r²SCAN", "starting_structure": "a calculated one from the Alexandria database", "slab": {"atoms": 48, "thickness_A": 11.6, "surface_cell": {"a": 7.11, "b": 8.14, "gamma": 72.0}}}, "values": {"surface_energy_J_per_m2": 1.3, "work_function_eV": 4.85, "tensile_surface_stress_averaged_over_directions_N_per_m": 2.6, "outer_atoms_move_out_from_slab_middle_A": {"Ge": 0.04}}, "ground_state": {"method": "r²SCAN", "program": "dft", "energy_above_hull_meV_per_atom": 42, "magnetic_order": "none"}, "notes_on_the_results": {"notes": ["The remaining notes are on the crystal's structure and ground state.", "The crystal lies 42 meV per atom above another structure of this formula, a measured one (COD 9008935) in space group Pnma."]}, "run_times": {"this_property": ["The learned potential PET-OMat, first guess at the structure, which DFT may not use (8 atoms): 8 s on 4 vCPUs (AMD EPYC).", "The learned potential PET-OMat, screening and relaxations of candidate slabs, 4 runs (at most 112 atoms): from 38 s (1 face) to 5.2 min (17 faces) on 16 vCPUs (AMD EPYC), summing to 8.3 min.", "r²SCAN relaxation in a fixed cell, 3 runs (cell with vacuum): from 53 s (24 atoms, 80 k-points, 5 steps) to 86 s (48 atoms, 30 k-points, 4 steps) on 16 vCPUs (AMD EPYC), summing to 3.5 min.", "r²SCAN single point, 6 runs: from 19 s (8 atoms, 2,160 k-points) to 83 s (48 atoms, 56 k-points, cell with vacuum) on 16 vCPUs (AMD EPYC), summing to 5.3 min.", "Together these used 4.6 vCPU-hours.", "These runs were for 3 cuts of its faces together."]}}